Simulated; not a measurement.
{"formula": "Au2Zn2Ga", "space_group": "Pmmn", "property": "electric field gradients and quadrupole couplings", "method": {"name": "r²SCAN", "program": "dft", "known_error": "These runs use's own PAW data, which differ from the ground state's."}, "notes": ["The gradients are for atoms at rest. Vzz is the tensor's principal value of largest size. A coupling is the size of eQVzz/h, for the isotope's tabulated quadrupole moment Q (Stone, IAEA, INDC(NDS)-0833, 2021). A site's number counts its element's sites in the structure's order.", "Spin–orbit coupling is left out, which can move the gradients at and beside Au. In our tests it moved some heavy elements' by next to nothing, and Bi's in Bi₂Se₃ by over half."], "caution": "Some of these results are doubtful; see the notes after them.", "structure": {"origin_choice": 2, "cell": {"a": 4.342, "b": 4.406, "c": 9.161}, "sites": [["Au", "2a", 0.25, 0.25, 0.0268], ["Au", "2a", 0.25, 0.25, 0.657], ["Zn", "2b", 0.25, 0.75, 0.1853], ["Zn", "2b", 0.25, 0.75, 0.4998], ["Ga", "2b", 0.25, 0.75, 0.8097]], "relaxed_in": "r²SCAN", "starting_structure": "a calculated one from the Alexandria database"}, "values": {"sites": {"Au1": {"Vzz_1e21_V_per_m2": 2.91, "asymmetry": 0.84, "Vzz_axis": "along c", "isotope": "197Au", "quadrupole_coupling_size_MHz": 38.5, "highest_NQR_line_MHz": 21.4}, "Au2": {"Vzz_1e21_V_per_m2": 7.69, "asymmetry": 0.47, "Vzz_axis": "along c", "isotope": "197Au", "quadrupole_coupling_size_MHz": 102, "highest_NQR_line_MHz": 52.7}, "Zn1": {"Vzz_1e21_V_per_m2": 0.96, "asymmetry": 0.09, "isotope": "67Zn", "quadrupole_coupling_size_MHz": 2.83, "highest_NQR_line_MHz": 0.846}, "Zn2": {"Vzz_1e21_V_per_m2": -0.98, "asymmetry": 0.35, "isotope": "67Zn", "quadrupole_coupling_size_MHz": 2.89, "highest_NQR_line_MHz": 0.847}, "Ga": {"Vzz_1e21_V_per_m2": 1.89, "asymmetry": 0.89, "isotope": "69Ga", "quadrupole_coupling_size_MHz": 7.8, "highest_NQR_line_MHz": 4.39}}}, "ground_state": {"method": "r²SCAN", "program": "dft", "energy_above_hull_meV_per_atom": 40, "magnetic_order": "none"}, "notes_on_the_results": {"notes": ["At Au1, a coarser mesh of k-points changes the gradient by 6%.", "At Au2, a coarser mesh of k-points changes the gradient by 5%.", "By Löwdin's projections in the DFT code, Au1's d orbitals hold 9.69 electrons, and dxy + dx²−y² − (dxz + dyz)/2 − dz² is 0.00, with z along the axis of Vzz; Au2's d orbitals hold 9.70 electrons, and dxy + dx²−y² − (dxz + dyz)/2 − dz² is −0.02, with z along the axis of Vzz. These counts move charge from anions to cations, so they compare only between sites with like neighbours, and to about 0.03 electron. A positive imbalance makes Vzz more positive, but uneven p orbitals, which aren't counted, often outweigh it.", "The gradient at Au1 and Au2 is less sure than the known error says. Those of linear gold(I) were 11 to 38% too small, and those of square-planar gold(III) up to 1.9 mm/s off, most of all where the measured one is near zero.", "At Zn1, Zn2 and Ga, a coarser mesh of k-points may change the gradient by up to a quarter, or by 0.04 × 10²¹ V/m² where it is small.", "Where the asymmetry is near 1, Vzz's sign and axis say little."]}, "run_times": {"this_property": ["r²SCAN single point with electric field gradients (10 atoms, 2,310 k-points): 92 s on 4 vCPUs (Intel Xeon).", "r²SCAN single point with electric field gradients on a coarser k-mesh as a check (10 atoms, 1,100 k-points): 55 s on 4 vCPUs (Intel Xeon).", "r²SCAN single point (10 atoms, 512 k-points): 43 s on 4 vCPUs (AMD EPYC).", "Together these used 13 vCPU-minutes."]}}